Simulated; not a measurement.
{"formula": "Cu2GaBSe4", "space_group": "I-4", "property": "relaxed structure and formation energy", "method": {"name": "r²SCAN", "program": "dft", "known_error": "On compounds other than oxides and halides in our tests, it missed measured formation enthalpies by 0.06 eV per atom and volumes by 1.6% on average. Its competing phases and elements may have used one too. Put on one zero, their energies agreed within 0.13 meV per atom in nine of ten, but about one magnetic run in fifty ended in another state."}, "notes": ["A learned potential took the relaxation's first steps, and DFT finished it. No distortion of lower symmetry was looked for, except any that an order of spins or orbitals brings, so the crystal may be unstable against one.", "The hull is built from a list of measured and predicted phases of these elements, in the same method. Most of those were relaxed by a learned potential and then loosely by DFT, which in a few left the potential's cell as it was.", "In our tests the cohesive energies of 22 transition metals missed by 0.4 eV per atom on average, and a compound carries its elements' errors in proportion.", "A label such as Cu1 counts that element's sites, in the structure's order.", "Our list of phases has no other structure of this formula, so none was compared.", "r²SCAN puts Cu's and Ag's filled d levels too high, so such a compound's gap is typically 0.6 to 1.1 eV too narrow, and can close."], "values": {"formation_energy_eV_per_atom": -0.37, "energy_above_hull_meV_per_atom": 36, "cohesive_energy_eV_per_atom": 3.74, "band_gap_eV": 1.29, "gap_is_direct": true, "least_direct_gap_eV": 1.29, "density_g_per_cm3": 5.63, "volume_Å3_per_atom": 19.29, "magnetic_order": "none", "dimensions_of_bonding": 3, "is_polar": false, "nearest_neighbours_Å": {"B–Se": 2.09, "Cu–Se": 2.38, "Ga–Se": 2.42}, "neighbours": {"Cu1": "4 Se at 2.38 Å [CuSe₄ tetrahedron]", "Cu2": "4 Se at 2.43 Å [CuSe₄ tetrahedron, angles 104 to 122°]", "Ga": "4 Se at 2.42 Å [GaSe₄ tetrahedron]", "B": "4 Se at 2.09 Å", "Se": "1 B at 2.09 Å, 2 Cu at 2.38 and 2.43 Å and 1 Ga at 2.42 Å"}, "shortest_distances_of_other_pairs_Å": {"Cu–Cu": 3.77, "Cu–Ga": 3.77}, "lowest_mixture_of_other_formulas": [{"formula": "Cu2GaSe3", "space_group": "Cc", "share_of_atoms": 0.75, "formation_energy_eV_per_atom": -0.463, "structure_is_from": "OQMD"}, {"formula": "BSe", "space_group": "C2/m", "share_of_atoms": 0.25, "formation_energy_eV_per_atom": -0.238, "structure_is_from": "our own calculations"}], "energy_above_that_mixture_meV_per_atom": 36}, "structure": {"cell": {"a": 5.434, "c": 10.452}, "sites": [["Cu", "2a", 0, 0, 0], ["Cu", "2c", 0, 0.5, 0.25], ["Ga", "2b", 0, 0, 0.5], ["B", "2d", 0, 0.5, 0.75], ["Se", "8g", 0.2204, 0.2728, 0.8635]], "relaxed_in": "r²SCAN", "before_relaxation": {"source": "a calculated one, made by putting other elements into a structure from the Materials Project or the Crystallography Open Database and relaxing it with the learned potential PET-OMat", "space_group": "I-4", "cell": {"a": 5.493, "c": 10.535}, "sites": [["Cu", "2a", 0, 0, 0], ["Cu", "2c", 0, 0.5, 0.25], ["Ga", "2b", 0, 0, 0.5], ["B", "2d", 0, 0.5, 0.75], ["Se", "8g", 0.218, 0.2722, 0.8625]]}}, "notes_on_the_results": {"notes": ["Through its 4 Se, each Cu shares corners with 4 Cu (Cu–Se–Cu 103°), 4 Ga and 4 B. Through its 4 Se, Ga shares corners with 8 Cu and 4 B. Through its 4 Se, B shares corners with 8 Cu and 4 Ga.", "The formation energy is relative to fcc Cu, α-Ga, α-rhombohedral B and trigonal Se.", "No moments survive from a start with parallel spins.", "The band gap is direct, at Γ."]}, "run_times": {"relaxation_and_ground_state": ["The learned potential PET-MAD, first guess at the structure, which DFT may not use (8 atoms): 9 s on 4 vCPUs (AMD EPYC).", "r²SCAN single point, 2 runs (8 atoms): 11 s (75 k-points, spin-polarised) and 13 s (245 k-points) on 4 vCPUs (AMD EPYC).", "r²SCAN relaxation (8 atoms, 75 k-points, 4 steps): 14 s on 4 vCPUs (AMD EPYC).", "r²SCAN single point with band energies, 2 runs (8 atoms, 75 k-points): 6 s (bands at 3 k-points) and 16 s (bands at 80 k-points) on 4 vCPUs (AMD EPYC).", "Together these used 4.6 vCPU-minutes."]}}